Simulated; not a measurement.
{"formula": "SrGaSn3", "space_group": "C2/m", "property": "relaxed structure and formation energy", "method": {"name": "r²SCAN", "program": "dft", "known_error": "On alloys and other crystals with few anions or none in our tests, it missed measured formation enthalpies by 0.05 eV per atom and volumes by 1.5% on average. Its competing phases and elements may have used any of our builds. Put on one zero, their energies agreed within 0.13 meV per atom in nine of ten, but about one magnetic run in fifty ended in another state."}, "notes": ["The values with spin–orbit coupling rest on a further run, with no atom moved. All the others leave it out.", "The hull is built from a list of measured and predicted phases of these elements, in the same method. Most of those were relaxed by a learned potential and then loosely by DFT, which in a few left the potential's cell as it was.", "The states at the Fermi level are averaged over about 0.1 eV.", "A label such as Sn1 counts that element's sites, in the structure's order.", "The formation energy is relative to fcc Sr (ferromagnetic in r²SCAN, unlike the real metal; the moments lower that metal by about 8 meV per Sr atom), α-Ga and grey Sn.", "Our list of phases has no other structure of this formula, so none was compared.", "r²SCAN puts grey tin, the reference for Sn, about 0.1 eV per atom too far below white tin, the metal (against the real difference in Mehl et al., arXiv:2010.07168). So a metal's formation energy can be about 0.1 eV too high for each Sn atom, as our fit to measured intermetallics also finds, with a wide scatter. That changes its energy above the hull only where elemental Sn is a competing phase."], "values": {"formation_energy_eV_per_atom": -0.274, "energy_above_hull_meV_per_atom": 117, "cohesive_energy_eV_per_atom": 3.16, "band_gap_eV": 0.0, "states_at_fermi_level_per_eV_per_atom": 0.39, "unenhanced_sommerfeld_coefficient_mJ_per_K2_per_mol_of_atoms": 0.91, "density_g_per_cm3": 6.11, "volume_Å3_per_atom": 27.89, "magnetic_order": "none", "formation_energy_with_spin_orbit_eV_per_atom": -0.274, "band_gap_with_spin_orbit_eV": 0.0, "states_at_fermi_level_with_spin_orbit_per_eV_per_atom": 0.38, "dimensions_of_bonding": 3, "is_polar": false, "nearest_neighbours_Å": {"Ga–Ga": 2.57, "Ga–Sn": 2.88, "Sn–Sn": 2.93, "Sr–Sn": 3.37}, "neighbours": {"Sr": "9 Sn at 3.37 to 3.65 Å and 2 Ga at 3.58 Å [1 more Sn at 3.90 Å]", "Ga": "1 Ga at 2.57 Å, 4 Sn (1 at 2.88, 2 at 2.90 and 1 at 2.92 Å) and 2 Sr at 3.58 Å", "Sn1": "2 Ga at 2.90 Å, 4 Sn (1 at 2.93, 1 at 2.95 and 2 at 3.20 Å) and 2 Sr at 3.37 and 3.40 Å [1 more Sr at 3.90 Å]", "Sn2": "6 Sn at 2.93 to 3.50 Å and 4 Sr (2 at 3.55, 1 at 3.58 and 1 at 3.65 Å)", "Sn3": "2 Ga at 2.88 and 2.92 Å, 5 Sn (2 at 3.20, 2 at 3.30 and 1 at 3.50 Å) and 3 Sr (1 at 3.53 and 2 at 3.54 Å)"}, "lowest_mixture_of_other_formulas": [{"formula": "SrSn2", "space_group": "P6_3mc", "share_of_atoms": 0.45, "formation_energy_eV_per_atom": -0.604, "structure_is_by_analogy": true}, {"formula": "Sn", "share_of_atoms": 0.3}, {"formula": "SrGa4", "space_group": "I4/mmm", "share_of_atoms": 0.25, "formation_energy_eV_per_atom": -0.479, "structure_is_from": "the Materials Project"}], "energy_above_that_mixture_meV_per_atom": 117}, "structure": {"cell": {"a": 16.853, "b": 5.326, "c": 6.653, "beta": 110.91}, "sites": [["Sr", "4i", 0.1477, 0, 0.2744], ["Ga", "4i", 0.497, 0, 0.1903], ["Sn", "4i", 0.053, 0, 0.7303], ["Sn", "4i", 0.2378, 0, 0.8496], ["Sn", "4i", 0.3696, 0, 0.3932]], "relaxed_in": "r²SCAN", "before_relaxation": {"source": "a calculated one from the Alexandria database", "space_group": "C2/m", "cell": {"a": 16.754, "b": 5.439, "c": 6.706, "beta": 112.35}, "sites": [["Sr", "4i", 0.1438, 0, 0.2757], ["Ga", "4i", 0.4933, 0, 0.1878], ["Sn", "4i", 0.0572, 0, 0.7301], ["Sn", "4i", 0.2473, 0, 0.8573], ["Sn", "4i", 0.3651, 0, 0.3896]]}}, "notes_on_the_results": {"notes": ["DFT reaches this structure both by itself and after a learned potential has taken the relaxation's first steps. No distortion of lower symmetry was looked for, except any that an order of spins or orbitals brings, so the crystal may be unstable against one.", "No moments survive from a start with parallel spins."]}, "run_times": {"relaxation_and_ground_state": ["The learned potential PET-MAD, first guess at the structure, which DFT may not use (10 atoms): 14 s on 4 vCPUs (AMD EPYC).", "r²SCAN single point, 3 runs (10 atoms): from 20 s to 28 s (both of those: 36 k-points, spin-polarised) on 4 vCPUs (Intel Xeon), summing to 73 s.", "r²SCAN single point, 2 runs (10 atoms): 10 s (128 k-points, spin-polarised, light settings) and 16 s (320 k-points) on 16 vCPUs (Intel Xeon).", "r²SCAN relaxation, 3 runs (10 atoms): from 11 s (144 k-points, 5 steps) to 42 s (320 k-points, 6 steps) on 16 vCPUs, summing to 64 s.", "r²SCAN single point with band energies (10 atoms, 200 k-points, bands at 242 k-points): 26 s on 16 vCPUs (Intel Xeon).", "r²SCAN single point with density of states (10 atoms, 72 k-points, 576-point k-mesh for the density of states): 10 s on 16 vCPUs (Intel Xeon).", "r²SCAN+SOC single point with density of states (10 atoms, 72 k-points, 576-point k-mesh for the density of states): 54 s on 16 vCPUs (Intel Xeon).", "Together these used 54 vCPU-minutes."]}}